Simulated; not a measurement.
{"formula": "Pd6Ge2As", "space_group": "P-62m", "property": "electric field gradients and quadrupole couplings", "method": {"name": "r²SCAN", "program": "dft", "known_error": "In our tests on 74 crystals, 83 quadrupole couplings of various elements lay typically 10% from the measured ones, and within 25% four times in five, though small ones can be far off."}, "notes": ["The gradients are for atoms at rest. Vzz is the tensor's principal value of largest size. A coupling is the size of eQVzz/h, for the isotope's tabulated quadrupole moment Q (Stone, IAEA, INDC(NDS)-0833, 2021). A site's number counts its element's sites in the structure's order."], "caution": "Some of these results are doubtful; see the notes after them.", "values": {"sites": {"Pd1": {"Vzz_1e21_V_per_m2": null}, "Pd2": {"Vzz_1e21_V_per_m2": null}, "Ge": {"Vzz_1e21_V_per_m2": 8.3, "asymmetry": 0.0, "isotope": "73Ge", "quadrupole_coupling_size_MHz": 39.4, "highest_NQR_line_MHz": 6.56}, "As": {"Vzz_1e21_V_per_m2": -1.25, "asymmetry": 0.0, "Vzz_axis": "along c", "isotope": "75As", "quadrupole_coupling_size_MHz": 9.37, "highest_NQR_line_MHz": 4.69}}}, "structure": {"cell": {"a": 6.71, "c": 3.506}, "sites": [["Pd", "3f", 0.2713, 0, 0], ["Pd", "3g", 0.6079, 0, 0.5], ["Ge", "2c", "1/3", "2/3", 0], ["As", "1b", 0, 0, 0.5]], "relaxed_in": "r²SCAN", "starting_structure": "a calculated one from the Alexandria database"}, "ground_state": {"method": "r²SCAN", "program": "dft", "energy_above_hull_meV_per_atom": 5, "magnetic_order": "none"}, "notes_on_the_results": {"notes": ["In 10²¹ V/m², Vzz comes out as +1.99 (asymmetry 0.03) at Pd1 and −1.82 (asymmetry 0.06) at Pd2. That isn't given as a value, since it's what is left of large parts that cancel, on which our codes have disagreed.", "By Löwdin's projections, As's p orbital along the axis of Vzz holds 1.18 electrons, and the two across it 1.20 each on average. These counts move charge from anions to cations, so they compare only between sites with like neighbours, and to about 0.03 electron. In our tests an imbalance of under 0.2 electron followed the gradient poorly.", "At Ge, a coarser mesh of k-points may change the gradient by up to a quarter, or by 0.04 × 10²¹ V/m² where it is small."]}, "run_times": {"this_property": ["r²SCAN single point with electric field gradients (9 atoms, 3,312 k-points): 23 s on 16 vCPUs (AMD EPYC).", "r²SCAN single point with electric field gradients (9 atoms, 1,800 k-points): 47 s on 4 vCPUs (AMD EPYC).", "r²SCAN single point (9 atoms, 896 k-points): 36 s on 4 vCPUs (AMD EPYC).", "Together these used 12 vCPU-minutes."]}}